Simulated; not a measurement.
{"series": "Crystals in Cmcm with 4 In, 2 Pd and 2 X in the primitive cell: Hall coefficients", "what_changes": "the element X, and at times its site or the structure's type", "about": "These values are gathered from the members' own records, and the series may have further members that aren't given here. A pair of members is compared in the methods that have both. The methods disagree on it if two put it in opposite orders, each by more than any stated margin, and it's otherwise too close to tell if one is within that margin. Signs are counted likewise. A percentage is null where the mean size is within the margin. Agreement between methods doesn't show that they're right.", "quantities": [{"quantity": "the mean weak-field Hall coefficient at 295 K, for equal mean free paths, in 1e-10 m³/C", "methods_and_checks": ["Plane-wave PAW DFT, on perfect crystals at zero pressure, some of which may really be disordered, or stable only at another pressure or temperature. The main method is r²SCAN. Every method takes the main one's 0 K lattice. The transport is semiclassical, and the scattering isn't calculated: all states are assumed to have equal paths. The mean is a third of the Hall tensor's trace, and is negative for electrons. Our Hall coefficients missed their lab check, which was fixed beforehand for equal paths. In 15 nonmagnetic compounds at room temperature, two of them silicides and none an aluminide, the main method's differed from the measured ones by a median 59%, with one sign wrong, and 5 of 14 elements' signs were wrong too. For equal times the compounds' differed by 57%, with no sign wrong. With the phonons' own scattering they differed by 39%, with no sign wrong, in the 14 that gave a value. Most of the measurements are of films or were read off figures, and three doubtful ones were left out. Other studies of three of our worst misses, which we looked for only afterwards, differ from those used by up to tenfold and lie nearer to ours, so these figures may overstate our errors up to twofold."], "members": [{"member": "CaPdIn2 (Cmcm)", "note": "In HSE06 the program warned of a possible lower state, with a gap or unpaired spins, though true metals can get that warning too. None was searched for. For a field along at least one axis, the Hall coefficient's sign depends on the scattering. In r²SCAN its bands' parts of the mean Hall coefficient for equal paths nearly cancel, so unequal scattering could change even its sign.", "r²SCAN": 0.765, "PBEsol": 0.646, "LAK": 0.821, "HSE06": 0.891, "r²SCAN with spin–orbit coupling": 0.628}, {"member": "SrPdIn2 (Cmcm)", "note": "In r²SCAN its bands' parts of the mean Hall coefficient for equal paths nearly cancel, so unequal scattering could change even its sign.", "r²SCAN": 1.19, "PBEsol": 0.296, "LAK": 1.17, "HSE06": 1.33, "r²SCAN with spin–orbit coupling": 1.16}, {"member": "LaPdIn2 (Cmcm)", "note": "In HSE06 the program warned of a possible lower state, with a gap or unpaired spins, though true metals can get that warning too. None was searched for. For a field along at least one axis, the Hall coefficient's sign depends on the scattering.", "r²SCAN": 1.58, "PBEsol": 1.22, "LAK": 1.78, "HSE06": 1.9, "r²SCAN with spin–orbit coupling": 1.68}], "agreement": {"margin": 0.05, "all methods": {"on_each_member's_sign": {"agree": 3, "disagree": 0}, "on_each_pair's_order": {"agree": 2, "disagree": 1}}, "PBEsol against r²SCAN": {"on_each_member's_sign": {"agree": 3, "disagree": 0}, "on_each_pair's_order": {"agree": 2, "disagree": 1}, "mean_difference": -0.458, "mean_absolute_difference_as_percent_of_the_mean_size": 38.8, "mean_absolute_difference_in_changes_between_members_as_percent_of_their_mean_size": 95.1}, "LAK against r²SCAN": {"on_each_member's_sign": {"agree": 3, "disagree": 0}, "on_each_pair's_order": {"agree": 3, "disagree": 0}, "mean_difference": 0.0787, "mean_absolute_difference_as_percent_of_the_mean_size": 7.8, "mean_absolute_difference_in_changes_between_members_as_percent_of_their_mean_size": 27.0}, "HSE06 against r²SCAN": {"on_each_member's_sign": {"agree": 3, "disagree": 0}, "on_each_pair's_order": {"agree": 3, "disagree": 0}, "mean_difference": 0.195, "mean_absolute_difference_as_percent_of_the_mean_size": 16.6, "mean_absolute_difference_in_changes_between_members_as_percent_of_their_mean_size": 23.8}, "r²SCAN with spin–orbit coupling against r²SCAN": {"on_each_member's_sign": {"agree": 3, "disagree": 0}, "on_each_pair's_order": {"agree": 3, "disagree": 0}, "mean_difference": -0.0223, "mean_absolute_difference_as_percent_of_the_mean_size": 7.6, "mean_absolute_difference_in_changes_between_members_as_percent_of_their_mean_size": 29.1}}}, {"quantity": "the mean weak-field Hall coefficient at 295 K, for equal relaxation times, in 1e-10 m³/C", "methods_and_checks": ["Plane-wave PAW DFT, on perfect crystals at zero pressure, some of which may really be disordered, or stable only at another pressure or temperature. The main method is r²SCAN. Every method takes the main one's 0 K lattice. The transport is semiclassical, and the scattering isn't calculated: all states are assumed to have equal times. The mean is a third of the Hall tensor's trace, and is negative for electrons. Our Hall coefficients missed their lab check, which was fixed beforehand for equal paths. In 15 nonmagnetic compounds at room temperature, two of them silicides and none an aluminide, the main method's differed from the measured ones by a median 59%, with one sign wrong, and 5 of 14 elements' signs were wrong too. For equal times the compounds' differed by 57%, with no sign wrong. With the phonons' own scattering they differed by 39%, with no sign wrong, in the 14 that gave a value. Most of the measurements are of films or were read off figures, and three doubtful ones were left out. Other studies of three of our worst misses, which we looked for only afterwards, differ from those used by up to tenfold and lie nearer to ours, so these figures may overstate our errors up to twofold."], "members": [{"member": "CaPdIn2 (Cmcm)", "note": "In HSE06 the program warned of a possible lower state, with a gap or unpaired spins, though true metals can get that warning too. None was searched for. For a field along at least one axis, the Hall coefficient's sign depends on the scattering. In r²SCAN its bands' parts of the mean Hall coefficient for equal paths nearly cancel, so unequal scattering could change even its sign.", "r²SCAN": 1.42, "PBEsol": 1.15, "LAK": 1.26, "HSE06": 0.996, "r²SCAN with spin–orbit coupling": 1.32}, {"member": "SrPdIn2 (Cmcm)", "note": "In r²SCAN its bands' parts of the mean Hall coefficient for equal paths nearly cancel, so unequal scattering could change even its sign.", "r²SCAN": 2.82, "PBEsol": 1.87, "LAK": 2.56, "HSE06": 2.53, "r²SCAN with spin–orbit coupling": 2.71}, {"member": "LaPdIn2 (Cmcm)", "note": "In HSE06 the program warned of a possible lower state, with a gap or unpaired spins, though true metals can get that warning too. None was searched for. For a field along at least one axis, the Hall coefficient's sign depends on the scattering.", "r²SCAN": 0.978, "PBEsol": 0.715, "LAK": 0.996, "HSE06": 0.782, "r²SCAN with spin–orbit coupling": 0.871}], "agreement": {"margin": 0.05, "all methods": {"on_each_member's_sign": {"agree": 3, "disagree": 0}, "on_each_pair's_order": {"agree": 3, "disagree": 0}}, "PBEsol against r²SCAN": {"on_each_member's_sign": {"agree": 3, "disagree": 0}, "on_each_pair's_order": {"agree": 3, "disagree": 0}, "mean_difference": -0.494, "mean_absolute_difference_as_percent_of_the_mean_size": 28.4, "mean_absolute_difference_in_changes_between_members_as_percent_of_their_mean_size": 37.3}, "LAK against r²SCAN": {"on_each_member's_sign": {"agree": 3, "disagree": 0}, "on_each_pair's_order": {"agree": 3, "disagree": 0}, "mean_difference": -0.134, "mean_absolute_difference_as_percent_of_the_mean_size": 8.4, "mean_absolute_difference_in_changes_between_members_as_percent_of_their_mean_size": 15.1}, "HSE06 against r²SCAN": {"on_each_member's_sign": {"agree": 3, "disagree": 0}, "on_each_pair's_order": {"agree": 3, "disagree": 0}, "mean_difference": -0.303, "mean_absolute_difference_as_percent_of_the_mean_size": 17.4, "mean_absolute_difference_in_changes_between_members_as_percent_of_their_mean_size": 12.4}, "r²SCAN with spin–orbit coupling against r²SCAN": {"on_each_member's_sign": {"agree": 3, "disagree": 0}, "on_each_pair's_order": {"agree": 3, "disagree": 0}, "mean_difference": -0.106, "mean_absolute_difference_as_percent_of_the_mean_size": 6.1, "mean_absolute_difference_in_changes_between_members_as_percent_of_their_mean_size": 0.5}}}, {"quantity": "the transverse magnetoresistance at 295 K, in 10 T and for a path of 10 nm, in %", "methods_and_checks": ["Plane-wave PAW DFT, on perfect crystals at zero pressure, some of which may really be disordered, or stable only at another pressure or temperature. The main method is r²SCAN. Every method takes the main one's 0 K lattice. The transport is semiclassical, and the scattering isn't calculated: all states are assumed to have equal paths. It's a mean over three axes at right angles, and has no lab check."], "members": [{"member": "CaPdIn2 (Cmcm)", "note": "In HSE06 the program warned of a possible lower state, with a gap or unpaired spins, though true metals can get that warning too. None was searched for.", "r²SCAN": 2.6, "PBEsol": 2.8, "LAK": 2.6, "HSE06": 2.7, "r²SCAN with spin–orbit coupling": 3.4}, {"member": "SrPdIn2 (Cmcm)", "r²SCAN": 2.6, "PBEsol": 2.8, "LAK": 2.5, "HSE06": 2.8, "r²SCAN with spin–orbit coupling": 3.3}, {"member": "LaPdIn2 (Cmcm)", "note": "In HSE06 the program warned of a possible lower state, with a gap or unpaired spins, though true metals can get that warning too. None was searched for.", "r²SCAN": 1.7, "PBEsol": 1.8, "LAK": 1.6, "HSE06": 1.7, "r²SCAN with spin–orbit coupling": 1.8}], "agreement": {"margin": 0.01, "all methods": {"on_each_member's_sign": {"agree": 3, "disagree": 0}, "on_each_pair's_order": {"agree": 2, "disagree": 1}}, "PBEsol against r²SCAN": {"on_each_member's_sign": {"agree": 3, "disagree": 0}, "on_each_pair's_order": {"agree": 2, "disagree": 0, "too_close_to_tell": 1}, "mean_difference": 0.167, "mean_absolute_difference_as_percent_of_the_mean_size": 7.2, "mean_absolute_difference_in_changes_between_members_as_percent_of_their_mean_size": 11.1}, "LAK against r²SCAN": {"on_each_member's_sign": {"agree": 3, "disagree": 0}, "on_each_pair's_order": {"agree": 2, "disagree": 0, "too_close_to_tell": 1}, "mean_difference": -0.0667, "mean_absolute_difference_as_percent_of_the_mean_size": 2.9, "mean_absolute_difference_in_changes_between_members_as_percent_of_their_mean_size": 11.1}, "HSE06 against r²SCAN": {"on_each_member's_sign": {"agree": 3, "disagree": 0}, "on_each_pair's_order": {"agree": 2, "disagree": 0, "too_close_to_tell": 1}, "mean_difference": 0.1, "mean_absolute_difference_as_percent_of_the_mean_size": 4.3, "mean_absolute_difference_in_changes_between_members_as_percent_of_their_mean_size": 22.2}, "r²SCAN with spin–orbit coupling against r²SCAN": {"on_each_member's_sign": {"agree": 3, "disagree": 0}, "on_each_pair's_order": {"agree": 2, "disagree": 0, "too_close_to_tell": 1}, "mean_difference": 0.533, "mean_absolute_difference_as_percent_of_the_mean_size": 23.2, "mean_absolute_difference_in_changes_between_members_as_percent_of_their_mean_size": 77.8}}}]}